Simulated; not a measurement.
{"formula": "PtSi64", "space_group": "R-3m", "property": "refractive index and optical absorption", "method": {"name": "r²SCAN by independent particles, moved to HSE06's gap, without excitons, local fields, phonons or spin–orbit coupling", "program": "dft", "known_error": "In our tests on 54 crystals with direct gaps over 1.2 eV, it missed the refractive index measured below the gap by 3% on average, while Abbe numbers were about a quarter too high, and absorption near the edge was often only half the measured."}, "notes": ["If p, d or f levels of Pt form a band edge, spin–orbit coupling mixes them, which can brighten a weak or forbidden transition, though not one that parity forbids, and can shrink the spread between polarisations.", "The onsets share the error of HSE06's gap. In our tests on nine compounds of Pd, Pt or Ir without moments, none an oxide, fluoride or chloride, HSE06 missed the measured gap by 0.3 eV on average, either way.", "The remaining notes are on the crystal's structure and ground state.", "In an intermetallic compound, boride, carbide or silicide of a transition metal, the gap in r²SCAN can be too wide as well as too narrow."], "caution": "Some of these results are doubtful; see the notes after them.", "values": {"refractive_index_at_long_wavelengths": 3.46, "electronic_permittivity": 12.0, "refractive_index_at_589_nm": 3.96, "refractive_index_at_589_nm_by_polarisation": {"across c": 3.99, "along c": 3.88}, "birefringence_at_long_wavelengths": 0.085, "birefringence_at_589_nm": 0.112, "abbe_number": null, "onset_of_direct_absorption_at_1_per_μm_eV": 1.47, "onset_above_band_gap_eV": 0.62, "onset_of_direct_absorption_at_10_per_μm_eV": 2.74, "direct_absorption_at_589_nm_per_μm": 2.4, "efficiency_of_an_ideal_solar_cell_0.5_μm_thick_by_direct_absorption_percent": 16.2}, "structure": {"cell": {"a": 15.456, "c": 18.919}, "sites": [["Pt", "3a", 0, 0, 0], ["Si", "6c", 0, 0, 0.1847], ["Si", "6c", 0, 0, 0.3102], ["Si", "18h", 0.0829, 0.9171, 0.3534], ["Si", "18h", 0.0829, 0.9171, 0.4784], ["Si", "18h", 0.0846, 0.9154, 0.8534], ["Si", "18h", 0.0884, 0.9116, 0.9777], ["Si", "18h", 0.1648, 0.8352, 0.6425], ["Si", "18h", 0.1666, 0.8334, 0.5182], ["Si", "36i", 0.0002, 0.2499, 0.3133], ["Si", "36i", 0.0005, 0.2507, 0.8113]], "relaxed_in": "r²SCAN", "starting_structure": "a calculated one from the Open Quantum Materials Database"}, "ground_state": {"method": "r²SCAN", "program": "dft", "energy_above_hull_meV_per_atom": 38, "magnetic_order": "none"}, "notes_on_the_results": {"notes": ["Every transition is moved up by 0.33 eV, which makes the least direct gap 0.85 eV, as in HSE06. That is also its band gap, to within 0.02 eV. The calculated cell is nearly 32 copies of a smaller one, whose bands it folds together, so the least direct gap here may be an indirect gap of that smaller cell.", "The transition across r²SCAN's least direct gap, at Γ in this cell's folded zone, is forbidden or nearly so: its Kane energy 2|p|²/m is under 0.01 eV. The first transition at that point whose mean Kane energy is 1 eV or more lies 1.53 eV higher.", "Direct absorption that is under 1 per μm, but can still matter in a thick piece, begins at the least direct gap of 0.85 eV.", "Some polarisation reaches 1 per μm at 1.36 eV, and at 2.04 eV all of them do, a spread of 0.68 eV. By axis, it is first reached at 1.36 eV across c and 2.04 eV along c.", "Up to 8 eV, the mean ε₂, smoothed by 0.1 eV, has a peak of 39 at 4.4 eV.", "Light of 589 nm lies above the direct gap, so the index there is the real part of a complex one, which we haven't tested and which can change fast with the wavelength. The mean index rises by 0.5170 from 656 to 486 nm, for an Abbe number of 5.7, which doesn't count, since the crystal absorbs at or near those wavelengths.", "Sunlight (AM1.5G) offers 52.4 mA/cm² above the band gap of 0.84 eV, of which a film 500 nm thick on a mirror, with no reflection at its front, absorbs 32.3. With only the radiative loss of a perfect absorber with that gap, a film's efficiency would be 16.2%."]}, "run_times": {"this_property": ["HSE06 single point with band energies (65 atoms, 4 k-points, bands at 3 k-points): 22 s on 32 vCPUs (AMD EPYC).", "r²SCAN single point with independent-particle optics (65 atoms, 32 k-points, 391 bands, k·p interpolation between the k-points): 79 s on 16 vCPUs (AMD EPYC).", "r²SCAN single point with independent-particle optics (65 atoms, 32 k-points, 1 k-point for the optics, 94 empty bands): 30 s on 16 vCPUs (AMD EPYC).", "Together these used 41 vCPU-minutes."]}}